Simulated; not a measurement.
{"material": "amorphous SiO₂", "defect": "interstitial Ni", "method": "These results are calculated by density functional theory, in the hybrid HSE06 unless a key names another functional. The film is modelled by 6 periodic cells, with no surface, which were chosen from 12 for a low energy, a wide gap and few dangling bonds. First the learned potential PET-MAD-S 1.6 quenched them from the melt at about 80 K/ps, with springs to keep hot anions from pairing. r²SCAN then aged each by keeping whichever of over 100 local disturbances lowered it, and r²SCAN+rVV10 relaxed it to zero stress. Plain r²SCAN then relaxed its atoms once more. Each site is a random hollow of a cell. The film only relaxes about the defect, and isn't melted or annealed with it, so an impurity that was there during growth may be bonded otherwise. The search can move the defect by a bond or more, and to another place at each charge. Our plane-wave PAW DFT code relaxed each charge at fixed volume and spin, first in r²SCAN (500 eV) from distorted starts and from the neighbouring charges' structures, and then in HSE06 (450 eV) from the best of those, at the k-point (¼, ¼, ¼), with Γ too for the band edges. Spin–orbit coupling and zero-point motion are left out. Charged cells have Kumagai and Oba's correction, and vertical levels that of Gake et al., both in our own code, with the film's dielectric constants from perturbation theory in r²SCAN, at Γ in one to three of its cells.", "known_error": "In our tests, mostly on vacancies, H and main-group guests in oxides and nitrides, a site's thermodynamic level in HSE06 moved by 0.05 eV in VASP at the same structures (root mean square), by 0.2 in a cell four times as large, and by 0.2 with 60% more starts, which moved a mean of six sites by 0.1. Most hardly moved, and a few by 1 eV or more. Those starts moved HSE06's vertical levels by 0.4 eV, and formation energies in both HSE06 and r²SCAN by 0.2, apart from two sites in Si₃N₄. Where we compared them, HSE06's gaps of such cells lay from about 1.5 eV under measured ones (SiO₂ and AlN) to about 1 over (Nb₂O₅), so whether a level near an edge is in a real film's gap isn't settled.", "check_against_measurements": "In HSE06, eleven vertical levels in amorphous oxides were 0.9 eV from measured absorption, photoemission and detrapping energies (root mean square), which misses our bar of 0.6, though an absorption also has the attraction that these leave out. The error in a change was 1.2 eV, against 2.1 for predicting none. HSE06's thermodynamic levels in two silicate glasses failed against redox potentials in melts: under 80% of pairs were in order, and changes were worse than predicting none. A melt compensates each charge and these cells don't, and the errors follow the defect's charge, by about 1 eV for each unit.", "warnings": ["Some of these results are doubtful; see the notes after them."], "definitions": "A level is the Fermi level at which two relaxed charges are equal in energy, whatever barrier lies between them. A vertical level keeps the atoms of its first charge, and has no attraction between electron and hole. Each method's edges are its own highest filled and lowest empty levels of the same cell with nothing added. They can be tail states, and they and the film's own traps can lie on the miscoordinated atoms that a fast quench leaves. U is the level at which a charge gains an electron less that at which it loses one. It is given only at sites where every carrier is on or beside the defect, and the spin on the Ni changes in both steps with no bond between anions made or broken, so its mean needn't be the difference of the mean levels. A carrier counts as spread if under about half of it lies in a sphere of 15 atoms' volume. So small a cell can't hold a shallow, hydrogen-like state. A state with no unpaired electron is spin-restricted. Each method has its own state of each charge, which is the lowest that it found, except that one with a spread carrier has to be 0.7 eV lower to count, and one with a carrier trapped elsewhere 0.5 eV. Charges that weren't tried can be lower, as the film itself can trap further carriers. A bond is any contact within 0.45 Å of the covalent radii's sum that no third atom bridges at over 80°. Formation energies have the Fermi level at the method's own valence edge, and exchange atoms with fcc Ni. They leave out what the glass itself gained, where undoing the defect shows a gain. If the Ni held all the change, its formal valence would be the charge. An atom's spin or share is that in its Voronoi cell.", "charges_tried": ["+2", "+1", "0"], "charges_left_out_as_too_large_for_the_cell": ["+4", "+3"], "site": "4 of 6", "place_angstrom": [4.54, 4.94, 10.85], "the_host_cells_atoms_by_number_of_bonds_in_r2scan": {"O": {"2": 72}, "Si": {"4": 36}}, "structure_before_relaxing_made_from_the_r2scan_host": {"lattice_angstrom": [[11.41, 0.223, 0.147], [0.223, 12.046, -0.093], [0.147, -0.094, 12.041]], "positions_angstrom": {"O1": [6.45, 6.72, 9.76], "O2": [2.23, 5.91, 9.3], "O3": [4.02, 2.93, 5.45], "O4": [10.4, 8.56, 7.47], "O5": [5.74, 7.65, 3.22], "O6": [7.11, 5.96, 4.76], "O7": [0.32, 7.21, 5.34], "O8": [8.82, 6.35, 10.98], "O9": [1.37, 2.46, 5.57], "O10": [2.19, 7.84, 0.59], "O11": [10.82, 7.59, 9.81], "O12": [8.54, 3.82, 3.38], "O13": [9.56, 9.75, 0.67], "O14": [0.62, 6.13, 2.06], "O15": [2.11, 3.49, 10.1], "O16": [2.99, 0.72, 0.73], "O17": [9.32, 1.79, 11.4], "O18": [7.53, 3.39, 10.34], "O19": [2.1, 5.39, -0.1], "O20": [8.38, 8.29, 9.2], "O21": [4.98, 0.57, 4.84], "O22": [0.73, 9.84, 1.33], "O23": [10.17, 10.09, 9.67], "O24": [11.16, 5.97, 7.54], "O25": [3.62, 11.52, 2.97], "O26": [10.0, 3.88, 6.52], "O27": [7.49, 8.54, 4.92], "O28": [10.43, 8.42, 2.69], "O29": [8.2, 3.86, 0.78], "O30": [3.13, 5.92, 2.19], "O31": [2.86, -0.24, 10.22], "O32": [2.95, 11.1, 7.57], "O33": [11.42, 5.29, 10.76], "O34": [10.65, 7.32, 0.34], "O35": [8.27, 2.16, 5.46], "O36": [7.47, 8.48, 11.68], "O37": [3.11, 10.21, 0.08], "O38": [9.35, 5.94, 2.15], "O39": [6.85, 1.59, 12.06], "O40": [8.44, 2.44, 8.03], "O41": [0.8, 11.22, 8.96], "O42": [5.89, 10.27, 3.75], "O43": [2.76, 7.3, 4.4], "O44": [5.35, 11.64, 11.32], "O45": [9.19, 6.81, 5.99], "O46": [11.1, 11.71, 11.49], "O47": [2.26, 4.69, 4.49], "O48": [6.73, 4.58, 8.16], "O49": [2.59, 4.38, 7.09], "O50": [1.54, 11.88, 5.49], "O51": [7.61, 9.15, 2.22], "O52": [5.39, 0.44, 1.81], "O53": [3.8, 2.08, 2.99], "O54": [6.28, 2.6, 3.87], "O55": [11.81, 1.99, 10.95], "O56": [10.29, 11.2, 2.79], "O57": [11.46, 3.49, 8.66], "O58": [3.84, 10.42, 5.31], "O59": [6.74, 5.4, 2.25], "O60": [1.11, 9.35, 10.81], "O61": [11.14, 1.33, 4.03], "O62": [2.44, 7.03, 6.97], "O63": [10.72, 1.42, 1.46], "O64": [1.68, 9.3, 5.96], "O65": [4.7, 5.42, 4.09], "O66": [1.8, 1.4, 8.53], "O67": [9.22, 4.8, 8.84], "O68": [4.54, 5.96, 8.07], "O69": [8.6, 1.27, 3.06], "O70": [7.46, 11.13, 0.4], "O71": [6.77, 7.05, 7.12], "O72": [10.57, 1.37, 6.57], "Si73": [7.89, 2.45, 3.93], "Si74": [8.23, 4.77, 2.11], "Si75": [3.82, 0.72, 2.11], "Si76": [6.12, 0.23, 0.39], "Si77": [1.97, 6.35, 1.17], "Si78": [8.0, 2.65, 11.69], "Si79": [2.95, 5.78, 7.85], "Si80": [3.76, 11.54, 11.54], "Si81": [0.41, 1.15, 5.37], "Si82": [2.25, 11.88, 8.77], "Si83": [7.95, 3.77, 8.85], "Si84": [1.83, 7.72, 5.65], "Si85": [2.46, 10.69, 6.08], "Si86": [10.61, 7.2, 6.61], "Si87": [1.05, 2.46, 9.49], "Si88": [10.56, 6.99, 1.92], "Si89": [4.66, 11.19, 4.19], "Si90": [10.52, 4.55, 7.9], "Si91": [2.54, 3.59, 5.66], "Si92": [7.95, 9.63, 0.71], "Si93": [9.93, 8.66, 9.0], "Si94": [10.43, 6.55, 10.97], "Si95": [10.15, 0.79, 2.86], "Si96": [11.5, 10.68, 10.33], "Si97": [10.6, 9.87, 1.92], "Si98": [6.05, 6.09, 3.54], "Si99": [10.74, 1.23, 11.89], "Si100": [1.75, 9.32, 0.18], "Si101": [3.17, 5.84, 3.8], "Si102": [6.7, 8.92, 3.54], "Si103": [7.73, 7.46, 10.43], "Si104": [1.66, 4.98, 10.49], "Si105": [4.8, 2.09, 4.31], "Si106": [9.32, 2.41, 6.65], "Si107": [7.63, 7.13, 5.74], "Si108": [6.13, 6.09, 8.27], "Ni109": [4.54, 4.94, 10.85]}}, "gap_in_hse06_ev": 7.47, "gap_in_r2scan_ev": 6.37, "levels": [{"charges": "+2/+1", "above_valence_edge_in_hse06_ev": 1.51, "below_conduction_edge_in_hse06_ev": 5.96, "above_valence_edge_in_r2scan_ev": 0.74}, {"charges": "+1/0", "above_valence_edge_in_hse06_ev": 5.38, "below_conduction_edge_in_hse06_ev": 2.09, "above_valence_edge_in_r2scan_ev": 4.05}], "vertical_levels": [{"from_charge": "+2", "to_charge": "+1", "above_valence_edge_in_hse06_ev": 2.9, "below_conduction_edge_in_hse06_ev": 4.57}, {"from_charge": "+1", "to_charge": "+2", "above_valence_edge_in_hse06_ev": 0.4, "below_conduction_edge_in_hse06_ev": 7.07}, {"from_charge": "+1", "to_charge": "0", "above_valence_edge_in_hse06_ev": 7.01, "below_conduction_edge_in_hse06_ev": 0.46}, {"from_charge": "0", "to_charge": "+1", "above_valence_edge_in_hse06_ev": 2.1, "below_conduction_edge_in_hse06_ev": 5.37}], "u_by_charge_in_hse06_ev": {"+1": 3.87}, "states_in_hse06": [{"charge": "+2", "unpaired_electrons": 2, "carriers": "on or beside the defect", "lowest_of_the_charges_tried_at_fermi_levels": "below 1.51 eV", "formation_energy_in_r2scan_ev": -1.11, "correction_included_in_hse06_ev": 2.06, "bonds_of_the_added_Ni": "O at 1.94, O at 1.97, O at 2.00, O at 2.16 Å", "atoms_with_most_spin": [{"atom": "Ni109", "spin": 1.79}], "other_minima": [{"uncorrected_energy_over_this_in_hse06_ev": 0.15, "unpaired_electrons": 2}], "unpaired_electrons_tried_in_either_method": [0, 2], "starts": {"HSE06": 2, "r²SCAN": 16}, "largest_force_ev_per_angstrom": 0.045, "relaxed_positions_of_atoms_that_moved_over_0.15_angstrom": {"O2": [2.31, 5.77, 9.36], "O15": [2.02, 3.38, 10.24], "O19": [2.14, 5.25, -0.01], "O31": [2.76, 0.16, 10.36], "O32": [3.04, 11.22, 7.69], "O57": [11.35, 3.64, 8.7], "O64": [1.8, 9.31, 6.16], "O66": [1.62, 1.45, 8.52], "Si87": [0.85, 2.52, 9.43], "Si90": [10.4, 4.66, 7.83], "Ni109": [2.3, 1.93, 11.53]}}, {"charge": "+1", "unpaired_electrons": 1, "carriers": "on or beside the defect", "lowest_of_the_charges_tried_at_fermi_levels": "above 1.51 eV and below 5.38 eV", "formation_energy_in_r2scan_ev": -0.37, "correction_included_in_hse06_ev": 0.58, "bonds_of_the_added_Ni": "O at 1.97, O at 2.01, O at 2.15 Å", "atoms_with_most_spin": [{"atom": "Ni109", "spin": 0.96}], "other_minima": [{"uncorrected_energy_over_this_in_hse06_ev": 0.19, "unpaired_electrons": 1}, {"uncorrected_energy_over_this_in_hse06_ev": 0.44, "unpaired_electrons": 1}], "unpaired_electrons_tried_in_either_method": [1, 3], "starts": {"HSE06": 3, "r²SCAN": 19}, "largest_force_ev_per_angstrom": 0.014, "relaxed_positions_of_atoms_that_moved_over_0.15_angstrom": {"O17": [9.41, 1.93, 11.34], "O55": [11.94, 1.98, 11.05], "Ni109": [2.45, 2.22, 11.74]}}, {"charge": "0", "unpaired_electrons": 0, "carriers": "on or beside the defect", "lowest_of_the_charges_tried_at_fermi_levels": "above 5.38 eV", "formation_energy_in_r2scan_ev": 3.69, "bonds_of_the_added_Ni": "O at 1.75, O at 2.03, Si at 2.18 Å", "other_minima": [{"uncorrected_energy_over_this_in_hse06_ev": 0.05, "unpaired_electrons": 0}, {"uncorrected_energy_over_this_in_hse06_ev": 0.24, "unpaired_electrons": 2}], "unpaired_electrons_tried_in_either_method": [0, 2], "starts": {"HSE06": 3, "r²SCAN": 24}, "largest_force_ev_per_angstrom": 0.041, "relaxed_positions_of_atoms_that_moved_over_0.15_angstrom": {"O1": [6.52, 6.51, 10.59], "O2": [3.05, 5.74, 9.34], "O4": [10.05, 8.57, 7.48], "O7": [0.28, 7.32, 5.5], "O8": [9.14, 6.28, 10.99], "O11": [10.86, 7.78, 9.75], "O12": [8.53, 3.78, 3.23], "O13": [9.66, 9.92, 0.82], "O14": [0.65, 6.0, 1.86], "O18": [7.4, 3.26, 10.25], "O19": [2.51, 5.39, -0.08], "O20": [8.27, 8.23, 9.46], "O24": [11.0, 6.04, 7.65], "O30": [3.11, 6.19, 2.31], "O32": [2.99, 11.33, 7.56], "O33": [11.91, 5.68, 10.67], "O34": [10.76, 7.5, 0.33], "O36": [7.78, 8.33, 12.03], "O43": [2.78, 7.28, 4.67], "O48": [6.59, 4.34, 7.97], "O49": [2.35, 4.27, 7.07], "O51": [7.76, 9.31, 2.45], "O55": [11.8, 2.17, 11.15], "O56": [10.41, 11.16, 2.97], "O57": [11.33, 3.65, 8.91], "O62": [2.23, 6.96, 7.22], "O64": [1.74, 9.3, 6.23], "O66": [1.56, 1.44, 8.62], "O67": [9.01, 4.77, 8.77], "O68": [4.51, 5.67, 7.06], "O71": [6.84, 6.87, 7.15], "Si79": [3.02, 5.64, 7.66], "Si83": [7.83, 3.66, 8.76], "Si84": [1.79, 7.73, 5.87], "Si87": [0.96, 2.56, 9.62], "Si92": [8.07, 9.66, 0.9], "Si93": [9.75, 8.72, 9.05], "Si94": [10.69, 6.73, 10.93], "Si97": [10.71, 9.86, 2.05], "Si103": [7.86, 7.31, 10.76], "Si104": [2.06, 5.03, 10.5], "Si108": [5.88, 5.81, 7.95], "Ni109": [4.96, 6.21, 9.88]}}], "notes_on_the_results": {"warnings": ["HSE06 often shares a hole between two O in silica, as at five of our six sites of Al there, where spin resonance finds it on one."]}}